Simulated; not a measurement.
{"series": "Ions by the loss of F from fluoropropanes, in the gas", "what_changes": "the number and places of the fluorines", "about": "These values are gathered from the members' own records, and the series may have further members that aren't given here. A pair of members is compared in the methods that have both. The methods disagree on it if two put it in opposite orders, each by more than any stated margin, and it's otherwise too close to tell if one is within that margin. Signs are counted likewise. A percentage is null where the mean size is within the margin. Agreement between methods doesn't show that they're right.", "quantities": [{"quantity": "the threshold at 0 K of dissociative attachment, with the electron on what is lost, in eV"}, {"quantity": "the threshold at 0 K of dissociative ionisation, in eV", "methods_and_checks": ["A threshold is the least energy that an electron has to bring for the parts at rest, with no barrier or resonance calculated, and a negative one means that the step gives out energy. Single points in PySCF, in a triple-zeta basis with diffuse functions (quadruple zeta for CCSD(T)), on ωB97X-D3(BJ) structures, with a shared spin–orbit shift and, unless the value is vertical, zero-point energy. A member may never have been made. Each ion has the lowest form that any start reached. Other isomers weren't searched for, and may lie lower. The check that follows covers only the members that are marked as within it. On 16 measured thresholds of dissociative ionisation (of halomethanes, three hydrides and three carbonyls), ωB97M-V is off by a mean of 0.25 eV (2.1%), which passes the limit of 3% that was set beforehand, as do its trends."], "members": [{"member": "e⁻ + CH3CHFCH3 → iPr⁺ + F + 2 e⁻", "note": "It's within the check.", "ωB97M-V": 12.15, "PBE0-D3(BJ)": 12.11, "r²SCAN-D4": 12.13, "B2GP-PLYP-D3(BJ)": 12.14, "CCSD(T)": 12.3}, {"member": "e⁻ + CH3CF2CH3 → CH3CFCH3⁺ + F + 2 e⁻", "note": "It's within the check.", "ωB97M-V": 12.21, "PBE0-D3(BJ)": 12.13, "r²SCAN-D4": 12.16, "B2GP-PLYP-D3(BJ)": 12.2, "CCSD(T)": 12.36}, {"member": "e⁻ + CF3CH2CHF2 → CF3CH2CHF⁺ + F + 2 e⁻", "note": "It's within the check.", "ωB97M-V": 13.5, "PBE0-D3(BJ)": 13.46, "r²SCAN-D4": 13.49, "B2GP-PLYP-D3(BJ)": 13.49, "CCSD(T)": 13.61}, {"member": "e⁻ + CF3CH2CHF2 → CHF2CH2CF2⁺ + F + 2 e⁻", "note": "It's within the check.", "ωB97M-V": 13.31, "PBE0-D3(BJ)": 13.23, "r²SCAN-D4": 13.24, "B2GP-PLYP-D3(BJ)": 13.29, "CCSD(T)": 13.42}, {"member": "e⁻ + CF3CF2CH3 → CH3CF2CF2⁺ + F + 2 e⁻", "note": "It's within the check.", "ωB97M-V": 13.86, "PBE0-D3(BJ)": 13.8, "r²SCAN-D4": 13.84, "B2GP-PLYP-D3(BJ)": 13.85, "CCSD(T)": 13.98}, {"member": "e⁻ + CF3CF2CH3 → CH3CFCF3⁺ + F + 2 e⁻", "note": "It's within the check.", "ωB97M-V": 13.53, "PBE0-D3(BJ)": 13.45, "r²SCAN-D4": 13.47, "B2GP-PLYP-D3(BJ)": 13.53, "CCSD(T)": 13.68}, {"member": "e⁻ + CHF2CF2CH2F → CHF2CF2CH2⁺ (rearranged) + F + 2 e⁻", "note": "CHF2CF2CH2⁺ has 1 stretched or broken C–C bond (2.44 Å) and 1 new C–C contact at a bonding distance (1.57 Å). So this value isn't comparable with an intact ion's.", "ωB97M-V": 12.54, "PBE0-D3(BJ)": 12.44, "r²SCAN-D4": 12.44, "B2GP-PLYP-D3(BJ)": 12.53, "CCSD(T)": 12.66}, {"member": "e⁻ + CHF2CF2CH2F → CHF2CFCH2F⁺ + F + 2 e⁻", "note": "It's within the check.", "ωB97M-V": 13.66, "PBE0-D3(BJ)": 13.57, "r²SCAN-D4": 13.59, "B2GP-PLYP-D3(BJ)": 13.68, "CCSD(T)": 13.82}, {"member": "e⁻ + CF3CH2CF3 → CF3CH2CF2⁺ + F + 2 e⁻", "note": "It's within the check.", "ωB97M-V": 13.55, "PBE0-D3(BJ)": 13.48, "r²SCAN-D4": 13.52, "B2GP-PLYP-D3(BJ)": 13.54, "CCSD(T)": 13.67}, {"member": "e⁻ + CF3CHFCHF2 → CF3CHFCHF⁺ + F + 2 e⁻", "note": "It's within the check.", "ωB97M-V": 13.9, "PBE0-D3(BJ)": 13.83, "r²SCAN-D4": 13.83, "B2GP-PLYP-D3(BJ)": 13.91, "CCSD(T)": 14.02}, {"member": "e⁻ + CF3CHFCHF2 → CHF2CHCF3⁺ (rearranged) + F + 2 e⁻", "note": "So this value isn't comparable with an intact ion's."}, {"member": "e⁻ + CHF2CF2CHF2 → CHF2CF2CHF⁺ + F + 2 e⁻", "note": "It's within the check.", "ωB97M-V": 14.11, "PBE0-D3(BJ)": 14.06, "r²SCAN-D4": 14.05, "B2GP-PLYP-D3(BJ)": 14.16, "CCSD(T)": 14.26}, {"member": "e⁻ + CHF2CF2CHF2 → CHF2CFCHF2⁺ + F + 2 e⁻", "note": "It's within the check.", "ωB97M-V": 14.33, "PBE0-D3(BJ)": 14.27, "r²SCAN-D4": 14.33, "B2GP-PLYP-D3(BJ)": 14.34, "CCSD(T)": 14.45}, {"member": "e⁻ + CF3CHFCF3 → CF3CHCF3⁺ (rearranged) + F + 2 e⁻", "note": "So this value isn't comparable with an intact ion's.", "ωB97M-V": 13.93, "PBE0-D3(BJ)": 13.84, "r²SCAN-D4": 13.85, "B2GP-PLYP-D3(BJ)": 13.92, "CCSD(T)": 14.05}, {"member": "e⁻ + CF3CHFCF3 → CF3CHFCF2⁺ + F + 2 e⁻", "note": "It's within the check.", "ωB97M-V": 13.93, "PBE0-D3(BJ)": 13.84, "r²SCAN-D4": 13.85, "B2GP-PLYP-D3(BJ)": 13.93, "CCSD(T)": 14.05}, {"member": "e⁻ + CF3CF2CHF2 → CF3CF2CHF⁺ + F + 2 e⁻", "note": "It's within the check.", "ωB97M-V": 14.46, "PBE0-D3(BJ)": 14.44, "r²SCAN-D4": 14.46, "B2GP-PLYP-D3(BJ)": 14.46}, {"member": "e⁻ + CF3CF2CHF2 → CHF2CFCF3⁺ + F + 2 e⁻", "note": "It's within the check.", "ωB97M-V": 14.63, "PBE0-D3(BJ)": 14.56, "r²SCAN-D4": 14.59, "B2GP-PLYP-D3(BJ)": 14.64}, {"member": "e⁻ + C3F8 → i-C3F7⁺ + F + 2 e⁻", "note": "It's within the check.", "ωB97M-V": 14.92, "PBE0-D3(BJ)": 14.84, "r²SCAN-D4": 14.85, "B2GP-PLYP-D3(BJ)": 14.93}, {"member": "e⁻ + C3F8 → n-C3F7⁺ + F + 2 e⁻", "note": "It's within the check.", "ωB97M-V": 14.37, "PBE0-D3(BJ)": 14.3, "r²SCAN-D4": 14.33, "B2GP-PLYP-D3(BJ)": 14.37}]}, {"quantity": "the threshold at 0 K of dissociative attachment, with the electron on what remains, in eV"}]}